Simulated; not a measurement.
{"material": "amorphous B₆₃Si₃₇ oxide", "family": "silicate glasses and oxynitrides", "design": {"base": "B", "second": "Si", "second_percent": 37, "third": null, "third_percent": 0, "fourth": null, "fourth_percent": 0, "nitrogen": 0}, "nominal_atomic_percent": {"B": 23.46, "O": 62.76, "Si": 13.78}, "method": "One cell of this glass, which learned potentials quenched from the melt and DFT then relaxed. One cell's values scatter about the glass's. Springs kept the hot anions from pairing. So fast a quench leaves more disorder than a real glass has, and the composition may really crystallise or unmix. VASP then calculated the cells in r²SCAN+rVV10 at one k-point, without spin. A cell counts as relaxed if no force is over 0.15 eV/Å. A learned potential proposes how the ions follow a strain or a field, and directions in which it slides are pinned. That can leave one cell's modulus a fifth too high. The moduli are Voigt's averages, an upper bound. Neighbours are counted within 1.32 times the cation's usual distance to its three nearest anions, and their means are over the cations. The mean bond length averages each kind of bond's median. The formation energy is from the elements' crystals and molecules, whose runs had their own cutoff and k-meshes, with no correction. The electrons' responses are plain r²SCAN's. The spectrum is of independent electrons on a finer mesh, with the empty bands raised by HSE06's shift. Tauc's line is fitted where α is 30,000 to 200,000 per cm, and no gap is given where it ends well below the cells' lowest transitions. The index is at 633 nm, from ε∞ in a finite field, with that spectrum's dispersion.", "check_against_measurements": {"summary": "Against measurements on dense films and bulk glasses of oxides and oxynitrides, this method's mean error, and its root-mean-square error in a change, were: density 1% low and 5% (45 cases); Young's modulus 18% low and 21% (29 cases); index 1% high and 3% (34 cases); dielectric constant κ 3% low and 37% (76 cases); Tauc gap 13% low and 23% (31 cases, and 1 with no value). Over amorphous materials of all sorts, they were 1% high and 2% for 50 bond lengths, and 1% high and 13% for 53 coordination numbers. No formation energy or thermal conductivity was compared.", "properties": {"density": {"bar": "met", "least_change_taken_as_resolved": "12%"}, "Young's modulus": {"bar": "missed, with an error in a change of 21% (23% among films), against a bar of 11% and 64% for predicting no change", "least_change_taken_as_resolved": "26%"}, "refractive index": {"bar": "missed, with an error in a change of 4.1% among films, against a bar of 3.5% and 19% for predicting no change", "least_change_taken_as_resolved": "7%"}, "dielectric constant κ": {"bar": "missed, with an error in a change of 37% (45% among films), against a bar of 15% and 90% for predicting no change", "least_change_taken_as_resolved": "57%"}, "Tauc gap": {"bar": "missed, with an error in a change of 23%, against a bar of 9% and 39% for predicting no change", "least_change_taken_as_resolved": "26%"}, "mean bond length": {"bar": "missed, with an error in a change of 2.7% among films, against a bar of 2% and 22% for predicting no change", "least_change_taken_as_resolved": "4%"}, "mean coordination number": {"bar": "missed, with an error in a change of 13% (15% among films), against a bar of 10% and 69% for predicting no change", "least_change_taken_as_resolved": "17%"}}}, "atoms_in_the_cell": {"B": 24, "O": 64, "Si": 14}, "density_g_per_cm3": 2.087, "youngs_modulus_gpa": 34.798, "mean_coordination": 3.395, "mean_bond_length_angstrom": 1.477, "formation_energy_ev_per_atom": -2.687, "static_dielectric_constant": 3.711, "refractive_index": 1.482, "tauc_gap_ev": 7.958, "bulk_modulus_gpa": 21.965, "shear_modulus_gpa": 14.078, "electronic_dielectric_constant": 2.174, "hse06_gap_between_levels_at_gamma_ev": 6.702, "failures": [], "structure_from_the_learned_potential": {"cubic_cell_side_angstrom": 10.955, "positions_angstrom": {"B": [[9.265, 2.185, 6.774], [5.811, 8.16, 7.773], [3.831, 8.338, 6.488], [6.92, 0.223, 10.21], [8.05, 7.011, 7.466], [5.646, 10.471, 4.181], [10.624, 6.019, 1.149], [0.028, 8.999, 5.161], [9.095, 1.191, 0.073], [6.155, 1.533, 5.461], [3.347, 6.383, 3.174], [0.556, 9.012, 9.438], [3.485, 10.839, 9.616], [5.891, 6.848, 9.724], [0.326, 2.258, 10.628], [4.037, 8.921, 2.827], [7.447, 3.275, 4.151], [10.386, 7.037, 6.75], [3.438, 8.905, 0.408], [2.941, 3.803, 7.47], [3.673, 4.259, 2.198], [0.081, 0.397, 6.002], [2.004, 3.268, 1.054], [9.632, 5.029, 10.028]], "O": [[5.454, 0.815, 4.551], [6.749, 3.882, 0.379], [6.489, 3.093, 8.797], [3.275, 10.921, 8.268], [6.366, 0.431, 8.99], [7.294, 3.08, 2.837], [3.423, 9.626, 10.215], [9.103, 8.843, 3.3], [10.195, 1.478, 6.096], [2.86, 3.445, 10.939], [6.594, 7.347, 10.776], [3.465, 2.919, 8.371], [5.899, 5.518, 9.459], [2.901, 5.695, 4.288], [7.61, 5.807, 6.88], [2.97, 7.625, 0.366], [3.745, 4.315, 6.487], [0.758, 2.732, 0.89], [1.198, 1.991, 9.611], [10.239, 6.684, 2.281], [2.459, 3.624, 2.277], [8.789, 8.713, 0.3], [2.202, 5.925, 9.38], [3.551, 7.72, 3.249], [6.579, 10.058, 10.901], [0.649, 6.579, 7.333], [0.091, 9.116, 1.577], [1.215, 0.397, 6.775], [10.849, 10.382, 5.077], [5.079, 8.812, 6.823], [3.94, 9.425, 1.562], [1.631, 4.154, 7.56], [9.335, 7.159, 7.791], [3.66, 6.986, 6.426], [1.304, 9.204, 8.352], [7.265, 7.316, 4.358], [8.435, 4.693, 9.475], [2.809, 9.215, 6.272], [4.827, 3.536, 2.174], [7.785, 1.2, 10.643], [6.798, 8.533, 2.071], [9.542, 0.244, 0.955], [6.918, 9.957, 4.262], [1.003, 5.945, 0.826], [10.523, 8.372, 6.227], [0.581, 7.83, 10.124], [3.612, 1.06, 10.299], [10.745, 10.009, 9.988], [8.366, 1.573, 7.609], [0.544, 8.331, 4.054], [9.213, 3.552, 6.575], [5.184, 7.676, 8.887], [4.598, 9.722, 3.773], [9.645, 5.449, 0.385], [7.194, 2.397, 5.113], [5.858, 1.471, 6.767], [10.751, 4.901, 9.277], [7.161, 8.027, 7.666], [9.929, 2.092, 10.453], [6.558, 5.521, 2.536], [5.381, 5.545, 4.944], [7.834, 4.633, 4.61], [9.929, 6.023, 5.71], [3.739, 5.632, 2.108]], "Si": [[6.69, 5.862, 4.104], [1.02, 5.43, 8.345], [10.041, 9.737, 0.474], [7.537, 8.676, 3.501], [2.138, 10.181, 7.389], [1.752, 6.827, 10.637], [6.341, 4.035, 1.898], [6.809, 1.698, 8.063], [2.8, 2.357, 9.732], [7.191, 8.676, 0.51], [10.512, 8.194, 2.809], [8.785, 5.002, 6.086], [6.908, 4.294, 9.776], [3.871, 5.643, 5.582]]}}, "structure_relaxed_by_dft": {"cubic_cell_side_angstrom": 11.008, "positions_angstrom": {"B": [[9.294, 2.194, 6.809], [5.831, 8.188, 7.816], [3.85, 8.381, 6.524], [6.955, 0.224, 10.262], [8.088, 7.036, 7.506], [5.695, 10.517, 4.208], [10.698, 6.041, 1.146], [0.019, 9.038, 5.182], [9.144, 1.184, 0.07], [6.188, 1.548, 5.503], [3.378, 6.435, 3.197], [0.553, 9.039, 9.487], [3.491, 10.889, 9.658], [5.917, 6.887, 9.783], [0.328, 2.284, 10.68], [4.077, 8.966, 2.839], [7.475, 3.302, 4.174], [10.434, 7.07, 6.789], [3.465, 8.941, 0.402], [2.958, 3.83, 7.502], [3.7, 4.319, 2.19], [0.052, 0.383, 6.038], [2.017, 3.322, 1.036], [9.69, 5.045, 10.074]], "O": [[5.507, 0.803, 4.6], [6.801, 3.916, 0.388], [6.518, 3.113, 8.866], [3.259, 10.956, 8.312], [6.392, 0.449, 9.045], [7.315, 3.112, 2.859], [3.443, 9.679, 10.271], [9.144, 8.847, 3.313], [10.215, 1.458, 6.148], [2.88, 3.468, 10.968], [6.6, 7.403, 10.843], [3.471, 2.933, 8.402], [5.954, 5.555, 9.521], [2.936, 5.73, 4.306], [7.656, 5.823, 6.92], [2.987, 7.663, 0.346], [3.763, 4.359, 6.526], [0.759, 2.803, 0.874], [1.207, 1.998, 9.668], [10.321, 6.71, 2.282], [2.481, 3.691, 2.251], [8.821, 8.746, 0.306], [2.207, 5.951, 9.419], [3.59, 7.772, 3.284], [6.624, 10.106, 10.947], [0.639, 6.604, 7.38], [0.072, 9.148, 1.584], [1.179, 0.355, 6.823], [10.874, 10.42, 5.104], [5.098, 8.853, 6.871], [3.974, 9.448, 1.561], [1.646, 4.186, 7.597], [9.376, 7.195, 7.828], [3.699, 7.024, 6.438], [1.299, 9.231, 8.399], [7.28, 7.353, 4.378], [8.485, 4.712, 9.529], [2.817, 9.251, 6.318], [4.855, 3.592, 2.164], [7.835, 1.197, 10.688], [6.836, 8.592, 2.086], [9.586, 0.224, 0.947], [6.969, 9.995, 4.292], [1.026, 5.97, 0.816], [10.583, 8.401, 6.254], [0.588, 7.857, 10.178], [3.62, 1.068, 10.328], [10.787, 10.028, 10.042], [8.391, 1.609, 7.662], [0.538, 8.37, 4.071], [9.251, 3.563, 6.583], [5.207, 7.705, 8.933], [4.653, 9.779, 3.767], [9.716, 5.471, 0.379], [7.206, 2.439, 5.145], [5.892, 1.507, 6.812], [10.805, 4.908, 9.31], [7.181, 8.035, 7.705], [9.987, 2.09, 10.521], [6.603, 5.553, 2.554], [5.412, 5.561, 4.96], [7.869, 4.667, 4.636], [9.966, 6.051, 5.744], [3.769, 5.695, 2.121]], "Si": [[6.723, 5.89, 4.125], [1.021, 5.451, 8.386], [10.078, 9.765, 0.476], [7.574, 8.711, 3.521], [2.125, 10.21, 7.431], [1.768, 6.858, 10.679], [6.38, 4.07, 1.903], [6.833, 1.722, 8.118], [2.812, 2.371, 9.767], [7.219, 8.722, 0.52], [10.563, 8.22, 2.822], [8.823, 5.018, 6.108], [6.956, 4.321, 9.832], [3.901, 5.674, 5.606]]}}, "run_times": ["melt and quench on the learned potential PET-MAD-S 1.6 (with VASP's single points, to correct its pressure), 6 runs (102 atoms): 6,067 to 10,368 s each on 4 vCPUs (AMD EPYC).", "r²SCAN+rVV10 relaxation in VASP, 6 runs (102 atoms): 245 to 566 s each on 16 vCPUs (AMD EPYC, Intel Xeon).", "r²SCAN response to a field in VASP, 4 runs (102 atoms): 798 to 1,749 s each on 16 vCPUs (AMD EPYC, Intel Xeon).", "r²SCAN response to a field in VASP (again, by damped steps, as the Born charges had missed their sum rule), 2 runs (102 atoms): 1,134 to 2,321 s each on 16 vCPUs (AMD EPYC).", "r²SCAN+rVV10 force constants in VASP, 4 runs (102 atoms): 240 to 731 s each on 16 vCPUs (AMD EPYC, Intel Xeon).", "r²SCAN+rVV10 elastic constants in VASP, 6 runs (102 atoms): 627 to 1,290 s each on 16 vCPUs (AMD EPYC, Intel Xeon).", "HSE06 levels in VASP, 4 runs (102 atoms): 131 to 182 s each on 16 vCPUs (Intel Xeon).", "r²SCAN optical spectrum in VASP, 4 runs (102 atoms): 382 to 547 s each on 16 vCPUs (AMD EPYC, Intel Xeon)."]}